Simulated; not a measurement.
{"formula": "La2In2Ga", "space_group": "C2/m", "property": "relaxed structure and formation energy", "method": {"name": "r²SCAN", "program": "dft", "known_error": "On alloys and other crystals with few anions or none in our tests, it missed measured formation enthalpies by 0.05 eV per atom and volumes by 1.5% on average. Its competing phases and elements may have used any of our builds. Put on one zero, their energies agreed within 0.13 meV per atom in nine of ten, but about one magnetic run in fifty ended in another state."}, "notes": ["The hull is built from a list of measured and predicted phases of these elements, in the same method. Most of those were relaxed by a learned potential and then loosely by DFT, which in a few left the potential's cell as it was.", "The states at the Fermi level are averaged over about 0.1 eV.", "A label such as La1 counts that element's sites, in the structure's order.", "The formation energy is relative to double hcp La, tetragonal In and α-Ga.", "Our list of phases has no other structure of this formula, so none was compared."], "structure": {"cell": {"a": 11.977, "b": 4.659, "c": 12.258, "beta": 121.27}, "sites": [["La", "4i", 0.0509, 0, 0.3433], ["La", "4i", 0.1957, 0, 0.0966], ["In", "4i", 0.3631, 0, 0.4271], ["In", "4i", 0.4936, 0, 0.1191], ["Ga", "4i", 0.2434, 0, 0.7028]], "relaxed_in": "r²SCAN", "before_relaxation": {"source": "a calculated one from the Alexandria database", "space_group": "C2/m", "cell": {"a": 11.78, "b": 4.789, "c": 11.673, "beta": 118.46}, "sites": [["La", "4i", 0.0439, 0, 0.3415], ["La", "4i", 0.187, 0, 0.0891], ["In", "4i", 0.3593, 0, 0.4323], ["In", "4i", 0.49, 0, 0.1235], ["Ga", "4i", 0.2486, 0, 0.7011]]}}, "values": {"formation_energy_eV_per_atom": -0.663, "energy_above_hull_meV_per_atom": 55, "cohesive_energy_eV_per_atom": 3.76, "band_gap_eV": 0.0, "states_at_fermi_level_per_eV_per_atom": 0.61, "unenhanced_sommerfeld_coefficient_mJ_per_K2_per_mol_of_atoms": 1.44, "density_g_per_cm3": 6.56, "volume_Å3_per_atom": 29.23, "magnetic_order": "none", "dimensions_of_bonding": 3, "is_polar": false, "nearest_neighbours_Å": {"In–Ga": 2.74, "La–Ga": 3.18}, "neighbours": {"La1": "4 Ga (1 at 3.27, 2 at 3.64 and 1 at 3.77 Å) and 7 In at 3.32 to 3.73 Å", "La2": "2 Ga at 3.18 Å, 6 In at 3.37 to 3.47 Å and 3 La (2 at 3.99 and 1 at 4.01 Å)", "In1": "2 Ga at 2.74 Å, 1 In at 2.80 Å and 6 La at 3.32 to 3.73 Å", "In2": "1 Ga at 2.75 Å, 1 In at 3.00 Å (Ga–In–In 99°) and 7 La at 3.37 to 3.47 Å", "Ga": "3 In (2 at 2.74 and 1 at 2.75 Å) and 6 La at 3.18 to 3.77 Å"}, "lowest_mixture_of_other_formulas": [{"formula": "La3In5", "space_group": "Cmcm", "share_of_atoms": 0.4, "formation_energy_eV_per_atom": -0.686, "structure_is_by_analogy": true}, {"formula": "LaGa2", "space_group": "P6/mmm", "share_of_atoms": 0.3, "formation_energy_eV_per_atom": -0.819, "structure_is_from": "the Materials Project"}, {"formula": "LaIn", "space_group": "I4/mmm", "share_of_atoms": 0.3, "formation_energy_eV_per_atom": -0.66, "structure_is_from": "our own calculations"}], "energy_above_that_mixture_meV_per_atom": 55}, "notes_on_the_results": {"notes": ["DFT reaches this structure both by itself and after a learned potential has taken the relaxation's first steps. No distortion of lower symmetry was looked for, except any that an order of spins or orbitals brings, so the crystal may be unstable against one.", "No lower state came from starting with parallel or opposed spins."]}, "run_times": {"relaxation_and_ground_state": ["The learned potential PET-MAD, first guess at the structure, which DFT may not use (10 atoms): 13 s on 4 vCPUs (AMD EPYC).", "r²SCAN single point, 4 runs (10 atoms): from 17 s (128 k-points, light settings) to 28 s (40 k-points, spin-polarised) on 4 vCPUs (AMD EPYC), summing to 89 s.", "r²SCAN single point, 9 runs: from 13 s (10 atoms, 128 k-points, spin-polarised, light settings) to 28 s (20 atoms, 81 k-points, spin-polarised, light settings) on 16 vCPUs (AMD EPYC), summing to 2.5 min.", "r²SCAN relaxation, 2 runs (10 atoms, 7 steps): 13 s (64 k-points) and 24 s (128 k-points) on 16 vCPUs (AMD EPYC).", "r²SCAN single point with band energies (10 atoms, 196 k-points, bands at 252 k-points): 30 s on 16 vCPUs (AMD EPYC).", "Together these used 64 vCPU-minutes."]}}